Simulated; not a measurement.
{"formula": "Hg3HfSe2Cl6", "space_group": "P2_1/c", "property": "refractive index and optical absorption", "method": {"name": "r²SCAN+rVV10 by independent particles, moved to HSE06's gap, without excitons, local fields, phonons or spin–orbit coupling", "program": "dft", "known_error": "In our tests on 54 crystals with direct gaps over 1.2 eV, it missed the refractive index measured below the gap by 3% on average, while Abbe numbers were about a quarter too high, and absorption near the edge was often only half the measured."}, "notes": ["Local fields would lower the index and the absorption most for light polarised perpendicular to its layers. In our tests on four layered semiconductors, that index less the one within the layers was 0.2 to 0.6 too high, so a large birefringence may be half the real one, and a small one many times too small or of the wrong sign. If p, d or f levels of Hg form a band edge, spin–orbit coupling mixes them, which can brighten a weak or forbidden transition, though not one that parity forbids, and can shrink the spread between polarisations.", "The onsets share the error of HSE06's gap. In our tests on 150 semiconductors to which it gave 1 to 4 eV, HSE06 missed the measured gap by 0.3 eV on average, and was up to about 1 eV too narrow in ionic ones.", "The remaining notes are on the crystal's structure and ground state.", "The gap of a halide in r²SCAN+rVV10 is typically 25 to 35% too narrow, by our tests."], "values": {"refractive_index_at_long_wavelengths": 2.18, "electronic_permittivity": 4.77, "refractive_index_at_589_nm": 2.28, "refractive_index_at_589_nm_by_polarisation": {"nearly perpendicular to the bc plane": 2.2, "at 8° from c": 2.31, "along b": 2.33}, "birefringence_at_long_wavelengths": 0.112, "birefringence_at_589_nm": 0.133, "abbe_number": 17, "onset_of_direct_absorption_at_1_per_μm_eV": 4.17, "onset_above_band_gap_eV": 0.18, "onset_of_direct_absorption_at_10_per_μm_eV": 4.37, "direct_absorption_at_589_nm_per_μm": 0, "efficiency_of_an_ideal_solar_cell_0.5_μm_thick_by_direct_absorption_percent": 0.0}, "structure": {"cell": {"a": 6.525, "b": 7.512, "c": 13.135, "beta": 92.38}, "sites": [["Hg", "2a", 0, 0, 0], ["Hg", "4e", 0.0027, 0.1978, 0.2644], ["Hf", "2d", 0.5, 0, 0.5], ["Se", "4e", 0.1891, 0.539, 0.67], ["Cl", "4e", 0.1804, 0.6462, 0.9417], ["Cl", "4e", 0.3515, 0.0572, 0.6653], ["Cl", "4e", 0.3646, 0.2175, 0.9319]], "relaxed_in": "r²SCAN+rVV10", "starting_structure": "a measured one from the Crystallography Open Database"}, "ground_state": {"method": "r²SCAN+rVV10", "program": "dft", "energy_above_hull_meV_per_atom": 0, "magnetic_order": "none"}, "notes_on_the_results": {"notes": ["Every transition is moved up by 0.73 eV, which makes the least direct gap 4.01 eV, as in HSE06. The band gap in HSE06 is 3.98 eV, and without phonons nothing is absorbed between the two.", "The transition across r²SCAN+rVV10's least direct gap, at Γ, is forbidden or nearly so: its Kane energy 2|p|²/m is under 0.01 eV. The first transition at that point whose mean Kane energy is 1 eV or more lies 0.28 eV higher.", "Some polarisation reaches 1 per μm at 4.09 eV, and at 4.22 eV all of them do, a spread of 0.13 eV. The first polarisation lies at 24° from a and the last at 31° from c, 85° apart.", "Up to 11 eV, the mean ε₂, smoothed by 0.1 eV, has peaks of 9.1 at 4.9 eV and 3.8 at 8.0 eV."]}, "run_times": {"this_property": ["HSE06 single point with band energies (24 atoms, 8 k-points, bands at 6 k-points): 84 s on 16 vCPUs (AMD EPYC).", "r²SCAN+rVV10 single point with independent-particle optics (24 atoms, 30 k-points, 285 bands, k·p interpolation between the k-points): 70 s on 16 vCPUs (AMD EPYC).", "r²SCAN+rVV10 single point with independent-particle optics (24 atoms, 30 k-points, 1 k-point for the optics, 60 empty bands): 30 s on 16 vCPUs (AMD EPYC).", "Together these used 49 vCPU-minutes."]}}